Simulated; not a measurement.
{"formula": "Zr2ZnGa9", "space_group": "P4/mmm", "property": "orbital make-up of the electronic states", "method": {"name": "r²SCAN, with Löwdin's projections of the states", "program": "our DFT code", "known_error": "In our tests on 61 crystals, our DFT code and VASP agreed within 0.05 eV on a centre and 1 point on a share nine times in ten, but another choice of orbitals often changes a share by 10 to 60% of itself, and typically moves a centre by 0.1 eV, or by 0.3 for an early metal's d and 0.7 for a metal's p."}, "notes": ["Our DFT code projects the states on free atoms' orbitals, made orthogonal by Löwdin's method, and our own script averages over energy, so counts and shares are approximate.", "A shell's centre is the mean energy of the middle 80% of its filled states, over all its element's atoms, and its marks are the means around their 10% and 90% points. Its count includes its share of the bonds, so a formally empty shell has one too.", "In our tests against measurement (in arXiv:1505.05245 and arXiv:2007.11150), r²SCAN put the d states of Zn and Cd 1.6 to 3.2 eV too high.", "Energies are from the Fermi level, and states are counted down to −17 eV. A shell may have gaps between its marks, so its centre is a mean and needn't be a level. Weight in a distant band can pull a mark far out, and the centre too.", "Densities of states are of both spins, and are converged to about 5%, except beside narrow peaks and in dips. Those at the Fermi level are averaged over about 0.1 eV, so beside a steep edge they take in its tail.", "The rest of the states lies in shells that aren't named, such as most elements' outer s, or in no orbital, as between the atoms. Most metals' empty p shells aren't projected on, so their neighbours' counts and shares take in part of that weight."], "values": {"filled_shells": {"Zr 4d": {"electrons_per_atom": 3.3, "centre_eV": -2.73, "lower_mark_eV": -6.6, "upper_mark_eV": -0.5}, "Zn 3d": {"electrons_per_atom": 10.0, "centre_eV": -7.73, "lower_mark_eV": -8.0, "upper_mark_eV": -7.3}, "Ga 4s": {"electrons_per_atom": 1.1, "centre_eV": -6.29, "lower_mark_eV": -10.3, "upper_mark_eV": -1.4}, "Ga 4p": {"electrons_per_atom": 2.0, "centre_eV": -4.21, "lower_mark_eV": -9.1, "upper_mark_eV": -1.0}}, "states_at_the_fermi_level_per_eV_per_atom": 0.49, "mean_states_per_eV_per_atom_in_ranges_from_the_fermi_level": {"−1.5 to 0 eV": 0.33, "−0.3 to 0 eV": 0.48, "0 to 0.3 eV": 0.44, "0 to 1.5 eV": 0.43}, "shares_at_the_fermi_level_percent": {"Ga 4p": 39, "Zr 4d": 28, "Ga 4s": 21, "the rest": 11}, "states_at_the_fermi_level_per_eV_per_atom_of_its_element": {"Zr 4d": 0.83, "Zn 3d": 0.017, "Ga 4s": 0.14, "Ga 4p": 0.26}}, "structure": {"cell": {"a": 4.039, "c": 12.569}, "sites": [["Zr", "2g", 0, 0, 0.3398], ["Zn", "1a", 0, 0, 0], ["Ga", "1c", 0.5, 0.5, 0], ["Ga", "2e", 0, 0.5, 0.5], ["Ga", "2h", 0.5, 0.5, 0.3328], ["Ga", "4i", 0, 0.5, 0.162]], "relaxed_in": "r²SCAN", "starting_structure": "a calculated one from the Alexandria database"}, "ground_state": {"method": "r²SCAN", "program": "our DFT code", "energy_above_hull_meV_per_atom": 114, "magnetic_order": "none"}, "notes_on_the_results": {"notes": ["Within 1.5 eV of the Fermi level the density of states, per eV and atom and averaged over about 0.1 eV, is highest (0.50) at −0.05 eV. Within 1.5 eV of the Fermi level it is lowest (0.18) at −1.00 eV."]}, "run_times": {"this_property": ["Our DFT code, r²SCAN single point with density of states (12 atoms, 243 k-points, 1,536-point k-mesh for the density of states): 19 s on 16 vCPUs (AMD EPYC)."]}}